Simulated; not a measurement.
{"material": "amorphous SiO₂/largely crystalline HfO₂ with an oxide layer of 50% Dy and 50% Sr", "family": "dipole layers between amorphous silica and largely crystalline hafnia", "design": {"dopant": "Dy", "codopant": "Sr", "share": 50}, "added_cations_1e14_per_cm2": {"Dy": 3.63, "Sr": 3.63}, "method": "Learned potentials made this structure. NEP89 quenched the two films, and PET-MAD relaxed them, and then, with every mass set to 25 u, melted the middle of the stack at 5000 K, held it at 3200 K for 4.5 ps, cooled it to 1400 K in 9 ps and then to 100 K, and relaxed it. r²SCAN in our DFT code at 500 eV (PAW, Γ point, dipole correction) then relaxed it for up to 12 steps, towards 0.12 eV/Å. Atoms tagged 0 stayed where the potentials put them, and those tagged 2 moved as one body. The undoped stacks' and crystalline oxides' values were calculated beforehand in our DFT code, with the same PAW files. A threshold shift is the vacuum step of a blank, which is the same stack with a layer of HfO₂, less this stack's. The learned potential is poor for open 4f shells, so it melted Y in place of Dy, and only the DFT relaxation tells the two apart. There Dy is trivalent, with its 4f electrons held in the core, so their levels are left out of the gap.", "check_against_measurements": "This method missed its check: for six elements, differences between mean shifts were 0.32 V off, where 0.25 was allowed and predicting no change gives 0.44. That supports a large change's direction, and not its size. The other quantities are unchecked. Measured with Dy alone, in other stacks: about −0.25 V from a 1 nm cap, of which an unknown share reached the interface (Van Elshocht et al., Journal of Vacuum Science and Technology B 27, 209, 2009). Measured with Sr alone, in other stacks: the most negative of five caps of unknown dose (Kirsch et al., Applied Physics Letters, 2008), whose shifts were 0.25 to 0.6 V in size (Sivasubramani et al., VLSI Symposium 2007).", "limits": "There is no silicon channel, gate metal or fixed charge, and the layer was put at the interface by hand. The potentials have no explicit long-range electrostatics. PET-MAD's energies favour large dipoles more than r²SCAN's do, so it probably exaggerates differences between layers. The slab's free faces can set its gap. The melt's height is fixed by an assumed volume for each oxide, which the added thickness mostly repeats.", "note": "This is one small glass. Its step scatters from glass to glass by 0.6 to 1.2 V, depending on the layer, so only the mean of many is a prediction. A state's shares are as our DFT code divides it among the atoms, and another division would give other shares.", "caution": "Some of these results are doubtful; see the notes after them.", "zero_of_the_shifts": "The blank only adds HfO₂ to HfO₂, which should shift nothing, yet its vacuum step lies 0.26 ± 0.05 V from that of the stack with no layer, for an unknown cause. So the zero of these shifts is unsure by about that much, and those from the blank were mostly more negative than the measured ones.", "threshold_shift_of_all_cells_V": {"mean": -0.905, "standard_error": 0.085, "cells": 127, "mean_from_the_stack_with_no_layer": -0.65}, "r2SCAN": {"vacuum_step_hafnia_less_silica_eV": -0.746, "slab_gap_eV": 3.871, "highest_filled_state_shares": {"Si": 0.01, "O": 0.93, "Hf": 0.01, "Dy": 0.05, "Sr": 0.01}, "lowest_empty_state_shares": {"Si": 0.0, "O": 0.39, "Hf": 0.61, "Dy": 0.0, "Sr": 0.0}, "threshold_shift_V": -0.782, "largest_force_left_eV_per_angstrom": 0.097, "dopants": {"Dy": {"effective_coordination_number": 5.16, "oxygen_bond_angstrom": 2.258, "share_of_its_oxygens_on_Si": 0.32, "share_of_its_oxygens_on_Hf": 0.58}, "Sr": {"effective_coordination_number": 5.37, "oxygen_bond_angstrom": 2.547, "share_of_its_oxygens_on_Si": 0.48, "share_of_its_oxygens_on_Hf": 0.43}}, "Si_O_Si_bridges": 44, "oxygens_on_one_Si": 8, "O_O_bonds": 0}, "structure_from_the_learned_potentials": {"cell_angstrom": [10.5, 10.5, 29.0], "elements": "Si O O O O O O O O O Si O Si O O Si Si Si O O O O Si O O O O O Si O O Si O O O Si Si O O O O O O O O Si O Si O O Si Si Si O Si Si Si Si O O Si O O Si O O O Si O O Si O O O Hf Hf Hf O O Hf Hf O O O O Hf O O O Hf O O Hf O O O Hf O O Hf Hf Hf O Hf O O O O Hf O Hf O O O Hf Hf O O O O Hf O Hf O Hf O O O O Hf O O O O O O O Hf O O O O Hf Hf O O Dy Dy O Sr O O O O Dy O Sr Sr Dy O Sr O", "tags": "101111111000101100001001001001001111110001001000101111111000110011000111211211111111222211121212121221211221222221112122212122121222112111211222111111111111111111", "positions_angstrom": [[6.12, 3.956, 11.629], [1.604, 3.578, 8.505], [8.89, 1.586, 9.646], [1.306, 0.824, 12.864], [5.977, 4.859, 12.962], [8.023, 9.617, 9.595], [6.825, 0.424, 11.535], [5.502, 4.76, 10.364], [5.401, 9.103, 10.308], [5.848, 6.997, 8.868], [1.526, 3.075, 6.972], [8.261, 9.441, 5.241], [8.992, 2.797, 10.725], [1.726, 1.472, 6.907], [9.933, 7.556, 11.755], [0.544, 7.426, 12.985], [8.939, 3.014, 5.887], [4.393, 4.19, 6.914], [9.164, 0.213, 7.364], [5.529, 4.785, 5.856], [4.478, 0.992, 10.351], [5.599, 0.946, 6.07], [9.341, 0.075, 5.746], [0.645, 8.902, 13.624], [7.541, 5.536, 7.425], [2.897, 3.779, 6.308], [4.632, 0.147, 12.88], [0.413, 10.182, 5.484], [8.28, 0.438, 8.684], [1.331, 7.519, 9.448], [4.138, 5.215, 8.147], [7.196, 8.347, 5.873], [1.622, 5.169, 10.587], [8.119, 5.893, 12.326], [9.93, 3.92, 10.029], [0.947, 2.315, 12.416], [1.324, 9.155, 9.339], [5.325, 2.634, 12.089], [1.435, 9.415, 7.724], [3.192, 10.084, 5.836], [8.231, 4.339, 5.184], [9.756, 2.228, 12.058], [5.116, 2.912, 7.61], [6.744, 0.899, 8.399], [8.302, 6.76, 9.721], [7.1, 5.345, 5.866], [7.702, 2.66, 6.911], [7.386, 6.855, 8.369], [2.831, 9.51, 10.059], [7.171, 6.848, 5.185], [1.057, 3.802, 9.99], [4.809, 5.889, 9.446], [7.169, 5.705, 13.672], [7.571, 3.422, 11.129], [4.284, 10.066, 9.629], [8.468, 7.071, 11.313], [6.893, 9.496, 10.738], [1.708, 10.411, 6.468], [7.702, 8.119, 7.402], [9.097, 1.572, 5.095], [5.294, 1.08, 11.771], [1.93, 7.307, 12.056], [4.488, 10.1, 8.065], [6.295, 1.896, 7.208], [0.287, 9.887, 10.243], [7.914, 4.807, 14.79], [5.653, 8.899, 5.891], [4.717, 10.113, 6.456], [10.487, 3.394, 6.398], [1.558, 2.586, 10.908], [2.125, 6.668, 10.558], [3.716, 6.7, 10.292], [4.73, 5.984, 23.904], [1.198, 5.96, 20.203], [5.117, 6.074, 18.585], [6.168, 9.487, 22.378], [0.221, 2.444, 18.295], [1.312, 4.25, 18.087], [3.873, 7.611, 18.066], [7.707, 0.55, 19.815], [2.559, 7.738, 19.748], [4.112, 0.717, 18.158], [6.757, 2.494, 20.025], [6.378, 5.994, 20.264], [2.288, 5.986, 23.853], [0.918, 2.486, 22.373], [9.98, 9.486, 23.904], [5.054, 0.737, 22.087], [3.722, 5.996, 20.057], [8.236, 4.056, 16.588], [9.309, 1.014, 18.679], [10.302, 7.736, 22.09], [5.179, 9.414, 18.26], [5.055, 7.735, 22.091], [3.73, 9.419, 19.852], [10.304, 4.237, 22.088], [10.39, 9.516, 18.567], [2.288, 2.486, 23.846], [8.952, 9.451, 20.065], [8.834, 4.234, 23.482], [6.171, 2.486, 22.383], [7.712, 4.403, 19.839], [9.98, 5.985, 23.904], [7.795, 7.766, 19.76], [1.225, 9.47, 20.226], [5.054, 4.235, 22.09], [2.329, 0.734, 21.891], [9.68, 5.585, 16.754], [0.919, 5.987, 22.378], [2.288, 9.49, 23.851], [3.582, 4.233, 23.479], [7.539, 2.488, 23.86], [7.582, 4.231, 21.897], [10.021, 9.784, 16.639], [2.646, 4.231, 19.699], [10.38, 6.059, 18.565], [7.581, 0.741, 21.898], [3.715, 2.531, 19.916], [7.581, 7.736, 21.896], [4.729, 9.485, 23.902], [3.582, 0.734, 23.476], [1.123, 2.534, 20.174], [6.168, 5.984, 22.38], [6.802, 4.757, 18.033], [3.583, 7.734, 23.48], [7.538, 9.489, 23.851], [6.409, 9.462, 20.25], [2.332, 4.237, 21.892], [8.937, 6.031, 20.027], [8.833, 7.735, 23.48], [9.982, 2.484, 23.902], [10.302, 0.735, 22.086], [1.195, 7.749, 18.192], [7.48, 8.351, 11.716], [4.729, 2.483, 23.905], [6.805, 0.256, 18.053], [1.38, 0.7, 18.179], [2.732, 0.73, 19.719], [7.539, 5.987, 23.853], [9.777, 2.664, 16.397], [9.208, 7.773, 18.258], [2.331, 7.735, 21.896], [0.919, 9.486, 22.376], [8.834, 0.735, 23.481], [4.953, 9.409, 16.324], [4.115, 4.382, 18.078], [8.295, 0.707, 16.329], [5.34, 2.493, 18.137], [6.782, 7.112, 14.33], [9.557, 10.254, 12.354], [9.22, 3.817, 18.718], [7.734, 9.959, 14.721], [6.457, 7.692, 18.254], [3.517, 8.597, 14.126], [2.594, 9.618, 12.556], [1.269, 3.439, 13.444], [8.992, 7.774, 15.586], [2.464, 9.015, 16.122], [5.663, 9.064, 14.363], [6.948, 2.518, 16.545], [0.963, 4.534, 15.348], [0.223, 6.414, 14.144]]}, "structure_after_r2SCAN": {"cell_angstrom": [10.5, 10.5, 29.0], "elements": "Si O O O O O O O O O Si O Si O O Si Si Si O O O O Si O O O O O Si O O Si O O O Si Si O O O O O O O O Si O Si O O Si Si Si O Si Si Si Si O O Si O O Si O O O Si O O Si O O O Hf Hf Hf O O Hf Hf O O O O Hf O O O Hf O O Hf O O O Hf O O Hf Hf Hf O Hf O O O O Hf O Hf O O O Hf Hf O O O O Hf O Hf O Hf O O O O Hf O O O O O O O Hf O O O O Hf Hf O O Dy Dy O Sr O O O O Dy O Sr Sr Dy O Sr O", "tags": "101111111000101100001001001001001111110001001000101111111000110011000111211211111111222211121212121221211221222221112122212122121222112111211222111111111111111111", "positions_angstrom": [[6.118, 3.954, 11.618], [1.604, 3.578, 8.505], [8.895, 1.582, 9.646], [1.287, 0.811, 12.897], [5.934, 4.863, 12.944], [8.031, 9.617, 9.592], [6.808, 0.434, 11.519], [5.542, 4.751, 10.332], [5.413, 9.098, 10.308], [5.848, 6.997, 8.868], [1.526, 3.075, 6.972], [8.261, 9.441, 5.241], [8.993, 2.784, 10.735], [1.726, 1.472, 6.907], [9.929, 7.526, 11.735], [0.548, 7.402, 12.951], [8.939, 3.014, 5.887], [4.393, 4.19, 6.914], [9.164, 0.213, 7.364], [5.529, 4.785, 5.856], [4.469, 0.983, 10.326], [5.599, 0.946, 6.07], [9.341, 0.075, 5.746], [0.655, 8.874, 13.59], [7.541, 5.536, 7.425], [2.897, 3.779, 6.308], [4.603, 0.161, 12.849], [0.413, 10.182, 5.484], [8.28, 0.438, 8.684], [1.36, 7.483, 9.414], [4.138, 5.215, 8.147], [7.196, 8.347, 5.873], [1.647, 5.137, 10.588], [8.075, 5.895, 12.308], [9.937, 3.909, 10.05], [0.942, 2.293, 12.414], [1.337, 9.124, 9.336], [5.296, 2.643, 12.056], [1.435, 9.415, 7.724], [3.192, 10.084, 5.836], [8.231, 4.339, 5.184], [9.752, 2.208, 12.067], [5.116, 2.912, 7.61], [6.744, 0.899, 8.399], [8.303, 6.757, 9.714], [7.1, 5.345, 5.866], [7.702, 2.66, 6.911], [7.386, 6.855, 8.369], [2.851, 9.467, 10.045], [7.171, 6.848, 5.185], [1.061, 3.777, 9.995], [4.821, 5.88, 9.44], [7.129, 5.709, 13.652], [7.572, 3.403, 11.151], [4.29, 10.048, 9.624], [8.457, 7.069, 11.305], [6.9, 9.505, 10.732], [1.708, 10.411, 6.468], [7.702, 8.119, 7.402], [9.097, 1.572, 5.095], [5.277, 1.088, 11.747], [1.93, 7.298, 12.023], [4.488, 10.1, 8.065], [6.295, 1.896, 7.208], [0.328, 9.84, 10.288], [7.892, 4.815, 14.754], [5.653, 8.899, 5.891], [4.717, 10.113, 6.456], [10.487, 3.394, 6.398], [1.545, 2.542, 10.896], [2.142, 6.638, 10.54], [3.736, 6.678, 10.305], [4.808, 5.968, 23.797], [1.275, 5.948, 20.102], [5.177, 6.061, 18.473], [6.247, 9.471, 22.27], [0.299, 2.42, 18.178], [1.38, 4.238, 17.997], [3.935, 7.605, 17.965], [7.77, 0.535, 19.706], [2.632, 7.729, 19.646], [4.188, 0.716, 18.074], [6.823, 2.471, 19.915], [6.443, 5.982, 20.152], [2.366, 5.97, 23.746], [0.996, 2.47, 22.265], [10.059, 9.47, 23.797], [5.132, 0.721, 21.979], [3.8, 5.989, 19.953], [8.312, 4.021, 16.516], [9.388, 0.999, 18.592], [10.381, 7.72, 21.982], [5.238, 9.403, 18.168], [5.133, 7.719, 21.984], [3.793, 9.412, 19.754], [10.382, 4.221, 21.981], [10.445, 9.505, 18.484], [2.366, 2.471, 23.738], [9.007, 9.433, 19.966], [8.912, 4.219, 23.374], [6.25, 2.47, 22.275], [7.775, 4.384, 19.736], [10.059, 5.97, 23.797], [7.853, 7.746, 19.656], [1.289, 9.463, 20.119], [5.132, 4.219, 21.983], [2.408, 0.718, 21.783], [9.749, 5.557, 16.678], [0.997, 5.971, 22.271], [2.366, 9.474, 23.744], [3.66, 4.218, 23.371], [7.617, 2.473, 23.753], [7.66, 4.216, 21.79], [10.073, 9.753, 16.549], [2.726, 4.215, 19.6], [10.454, 6.047, 18.484], [7.66, 0.725, 21.79], [3.804, 2.525, 19.831], [7.659, 7.72, 21.789], [4.807, 9.469, 23.794], [3.66, 0.718, 23.368], [1.217, 2.498, 20.058], [6.246, 5.969, 22.273], [6.87, 4.731, 17.934], [3.661, 7.718, 23.372], [7.617, 9.473, 23.744], [6.47, 9.449, 20.135], [2.41, 4.222, 21.784], [9.0, 6.008, 19.918], [8.911, 7.719, 23.373], [10.06, 2.469, 23.794], [10.381, 0.719, 21.979], [1.26, 7.736, 18.094], [7.489, 8.361, 11.708], [4.808, 2.467, 23.797], [6.892, 0.22, 17.935], [1.46, 0.677, 18.054], [2.8, 0.734, 19.618], [7.617, 5.971, 23.746], [9.861, 2.64, 16.299], [9.273, 7.754, 18.168], [2.409, 7.72, 21.788], [0.997, 9.47, 22.269], [8.912, 0.72, 23.373], [4.991, 9.436, 16.229], [4.182, 4.364, 17.981], [8.366, 0.689, 16.226], [5.42, 2.489, 18.034], [6.735, 7.109, 14.313], [9.527, 10.236, 12.415], [9.284, 3.764, 18.636], [7.79, 9.952, 14.596], [6.524, 7.672, 18.135], [3.513, 8.6, 14.068], [2.566, 9.612, 12.51], [1.292, 3.44, 13.404], [9.008, 7.732, 15.554], [2.482, 9.082, 16.07], [5.666, 9.076, 14.281], [7.041, 2.49, 16.467], [1.099, 4.56, 15.315], [0.228, 6.378, 14.095]]}, "notes_on_the_results": {"known_limit": "Where our DFT code holds a lanthanide's 4f shell in the core, it uses pslibrary's PAW files with an added f projector. That projector was set by agreement with VASP, so a repeat in VASP isn't wholly independent. "}, "run_times": ["melt and quench of 2 cells with the learned potential PET-MAD, 64 runs (162 atoms): 2,756 to 5,917 s each on 4 vCPUs (AMD EPYC, Intel Xeon).", "r²SCAN relaxation in our DFT code, 128 runs (162 atoms): 117 to 657 s each on 16 vCPUs (AMD EPYC, Intel Xeon).", "HSE06 single point in our DFT code, 3 runs (162 atoms): 577 to 1,061 s each on 16 vCPUs (AMD EPYC, Intel Xeon)."]}